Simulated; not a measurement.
{"formula": "ScSnTe3", "space_group": "P2_1/m", "property": "orbital make-up of the electronic states", "method": {"name": "r²SCAN+rVV10, with Löwdin's projections of the states", "program": "our DFT code", "known_error": "In our tests on 61 crystals, our DFT code and VASP agreed within 0.05 eV on a centre and 1 point on a share nine times in ten, but another choice of orbitals often changes a share by 10 to 60% of itself, and typically moves a centre by 0.1 eV, or by 0.3 for an early metal's d and 0.7 for a metal's p."}, "notes": ["Our DFT code projects the states on free atoms' orbitals, made orthogonal by Löwdin's method, and our own script averages over energy, so counts and shares are approximate.", "A shell's centre is the mean energy of the middle 80% of its filled states, over all its element's atoms, and its marks are the means around their 10% and 90% points. Its count includes its share of the bonds, so a formally empty shell has one too.", "Energies are from the Fermi level, and states are counted down to −17 eV. A shell may have gaps between its marks, so its centre is a mean and needn't be a level. Weight in a distant band can pull a mark far out, and the centre too.", "Densities of states are of both spins, and are converged to about 5%, except beside narrow peaks and in dips. Those at the Fermi level are averaged over about 0.1 eV, so beside a steep edge they take in its tail.", "The rest of the states lies in shells that aren't named, such as most elements' outer s, or in no orbital, as between the atoms. Most metals' empty p shells aren't projected on, so their neighbours' counts and shares take in part of that weight.", "The d shell of Sc is wide enough to take in part of the neighbours' states, so its weight in the filled states and at the Fermi level can be too high.", "These states are calculated without spin–orbit coupling, which would split Sn 5p and Te 5p."], "values": {"filled_shells": {"Sc 3d": {"electrons_per_atom": 1.7, "centre_eV": -2.01, "lower_mark_eV": null, "upper_mark_eV": -0.7}, "Sn 5s": {"electrons_per_atom": 1.7, "centre_eV": -6.46, "lower_mark_eV": -10.4, "upper_mark_eV": -0.7}, "Sn 5p": {"electrons_per_atom": 2.1, "centre_eV": null, "lower_mark_eV": null, "upper_mark_eV": -1.5}, "Te 5s": {"electrons_per_atom": 1.8, "centre_eV": -10.86, "lower_mark_eV": -11.8, "upper_mark_eV": -8.0}, "Te 5p": {"electrons_per_atom": 4.4, "centre_eV": -2.26, "lower_mark_eV": -4.6, "upper_mark_eV": -0.7}}, "states_at_the_fermi_level_per_eV_per_atom": 0.55, "mean_states_per_eV_per_atom_in_ranges_from_the_fermi_level": {"−1.5 to 0 eV": 0.71, "−0.3 to 0 eV": 0.55, "0 to 0.3 eV": 0.32, "0 to 1.5 eV": 0.22}, "shares_at_the_fermi_level_percent": {"Te 5p": 64, "Sn 5s": 19, "Sc 3d": 9, "Sn 5p": 3, "Te 5s": 1, "the rest": 4}, "states_at_the_fermi_level_per_eV_per_atom_of_its_element": {"Sc 3d": 0.26, "Sn 5s": 0.54, "Sn 5p": 0.086, "Te 5s": 0.01, "Te 5p": 0.59}}, "structure": {"cell": {"a": 7.275, "b": 4.24, "c": 10.351, "beta": 99.77}, "sites": [["Sc", "2e", 0.1247, 0.25, 0.1431], ["Sn", "2e", 0.2839, 0.25, 0.5282], ["Te", "2e", 0.513, 0.25, 0.3054], ["Te", "2e", 0.7521, 0.25, 0.0079], ["Te", "2e", 0.9526, 0.25, 0.6655]], "relaxed_in": "r²SCAN+rVV10", "starting_structure": "a calculated one from the Alexandria database"}, "ground_state": {"method": "r²SCAN+rVV10", "program": "our DFT code", "energy_above_hull_meV_per_atom": 76, "magnetic_order": "none"}, "notes_on_the_results": {"notes": ["Part of Sn 5p lies far down, among the s bands, which pull its lower mark down to −11.3 eV, and can pull its centre too, which comes out at −4.21 eV, so neither is given as a value.", "Part of Sc 3d lies far down, among the s bands, which pull its lower mark down to −6.7 eV, so that isn't given as a value.", "Within 1.5 eV of the Fermi level the density of states, per eV and atom and averaged over about 0.1 eV, is highest (1.30) at the lower end of that range. Unaveraged, it is under 0.002, as in a gap or a very light band, from about +0.93 to +1.18 eV."]}, "run_times": {"this_property": ["Our DFT code, r²SCAN+rVV10 single point with density of states (10 atoms, 180 k-points, 1,008-point k-mesh for the density of states): 78 s on 16 vCPUs (Intel Xeon)."]}}